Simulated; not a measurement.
{"formula": "Li3US4", "space_group": "I4/mmm", "property": "magnetic ordering temperature, exchange couplings and magnons", "method": {"name": "r²SCAN fit to collinear orders' energies, with a classical Monte Carlo", "program": "The DFT code and UppASD 6.0.2", "known_error": "Our tests had too few crystals with such spins to give its error."}, "notes": ["The couplings are from the energies of collinear orders, with the relaxed crystal held. 12 runs were made, in cells of up to 32 atoms. The k-meshes have 24 to 36 points.", "The Curie–Weiss temperature is much rougher than an ordering temperature, and can have the wrong sign where couplings compete.", "With the same couplings, quantum spins S would have mean-field and Curie–Weiss temperatures (S + 1)/S times as large as these classical ones.", "The remaining notes are on the crystal's structure and ground state.", "A partly filled 5f shell has several states in r²SCAN, and a calculation can end in one that is up to 0.1 eV per atom above the lowest, with another gap and another ranking of the magnetic orders.", "The ground state's moments on uranium are the spins alone, without the orbital moments that spin–orbit coupling brings. The real moments on uranium, and their order, may be quite different, or they may vanish.", "r²SCAN puts the filled 5f levels of uranium too high and the empty ones too low, so the real gap may be much wider than r²SCAN's.", "With spin–orbit coupling a gap in r²SCAN is usually too narrow, so it needn't be nearer the real one than the gap without.", "r²SCAN can choose the wrong magnetic order, or give one to a crystal that really has none."], "caution": "Some of these results are doubtful; see the notes after them.", "values": {"neel_temperature_K": null}, "structure": {"cell": {"a": 5.353, "c": 10.463}, "sites": [["Li", "2a", 0, 0, 0], ["Li", "4d", 0, 0.5, 0.25], ["U", "2b", 0, 0, 0.5], ["S", "4c", 0, 0.5, 0], ["S", "4e", 0, 0, 0.2611]], "relaxed_in": "r²SCAN", "starting_structure": "a calculated one from the Alexandria database"}, "ground_state": {"method": "r²SCAN", "program": "dft", "energy_above_hull_meV_per_atom": 12, "magnetic_order": "antiferromagnetic"}, "notes_on_the_results": {"notes": ["Those differ slightly, which adds to the error of any difference between the runs, and can by itself fail a check.", "Because of the f moments of U, none of the figures below is given as a value.", "They are fitted to E = −Σ J e·e over pairs of unit vectors, so a positive J favours parallel spins. There are 3 couplings, out to 7.6 Å, which take in those of longer bonds. Of the couplings, 1 is too small to tell from none, and taken as none. The fit misses the energies by 0.25 meV per spin, where those energies span 11 meV per spin. So large a misfit could hide weak couplings that matter, so the results are rough. The spins are U 1.0 μB, by the orders' net moments. Spin–orbit coupling is left out, and the functional describes the f moments of U badly, so what follows may be far from the truth.", "The chief couplings in meV, each with the first atom's number of such neighbours and how their spins lie: U–U −2.71 (4 at 5.35 Å, opposed), +0.13 (8 at 6.46 Å, half opposed).", "All of one atom's couplings add up to: U +10.8 meV. In such a sum each counts as positive where it favours this order. In the model, parallel spins lie 10 meV per spin above this order, with the structure held.", "In the model this order is stable against every small turn, so no spiral, canting or other order lies lower.", "In a classical Monte Carlo (UppASD) it orders at 18 K, against 42 K in mean field. In one direction its order has next to no stiffness, since its layers or chains are hardly coupled or since couplings cancel, and a lone layer or chain of such spins never quite orders. So the Monte Carlo's figure is only an estimate: the temperature at which the order spreads across the finite sample that was simulated, or across one of its layers. Whether and where the real crystal orders would depend on its anisotropy and on quantum fluctuations, which are left out. The Curie–Weiss temperature is −38 K for these classical spins.", "Magnons, by UppASD's linear spin-wave theory without anisotropy: their band is 23 meV wide, and long waves travel at 12 km/s in the fastest direction. The long waves' speed in the slowest direction couldn't be settled.", "The remaining notes are on the crystal's structure and ground state.", "The crystal lies 12 meV per atom above another structure of this formula, one built by analogy with a form of K₃US₄, in space group P2/c."]}, "run_times": {"this_property": ["r²SCAN single point (16 atoms, 36 k-points, spin-polarised): 12 s on 4 vCPUs (Intel Xeon).", "r²SCAN single point, 2 runs (32 atoms, 24 k-points, spin-polarised): 8 to 36 s each on 16 vCPUs.", "r²SCAN single point, 5 runs (16 atoms, spin-polarised): from 16 s (36 k-points) to 57 s (30 k-points) on 4 vCPUs (Intel Xeon), summing to 2.9 min.", "r²SCAN single point, 4 runs (32 atoms, spin-polarised): from 10 s (25 k-points) to 19 s (3×3×3 k-mesh) on 16 vCPUs, summing to 55 s.", "UppASD, classical Heisenberg Monte Carlo temperature scan with the model's ground state and spin waves (2 spins and 12 couplings per cell, supercells of some thousands of spins): 24 s on 16 vCPUs (Intel Xeon).", "Together these used 45 vCPU-minutes."]}}